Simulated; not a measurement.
{"formula": "BaPt3In2", "space_group": "P6/mmm", "property": "Bader charges", "method": {"name": "r²SCAN, with Bader's analysis of the density", "program": "our DFT code", "known_error": "In our tests on over 100 crystals, our DFT code's and VASP's mean charges of an element differed by 0.01 e in the median, and by about 0.3 e at most, in perchlorates, where our DFT code's match a calculation with all the electrons."}, "notes": ["A Bader charge is not an oxidation state: in a salt it's usually smaller, and in an alloy it also counts how the atoms share the space.", "Our own script averages the atoms' charges, and gives any maximum of the density on a bond between two like atoms of a non-metal or metalloid to those atoms.", "Electrons between the atoms, as in an electride, count as an atom's unless the density has a maximum there.", "The values leave out spin–orbit coupling."], "structure": {"cell": {"a": 5.934, "c": 4.273}, "sites": [["Ba", "1a", 0, 0, 0], ["Pt", "3g", 0.5, 0, 0.5], ["In", "2c", "1/3", "2/3", 0]], "relaxed_in": "r²SCAN", "starting_structure": "a calculated one from the Alexandria database"}, "values": {"mean_charges_e": {"Ba": 1.32, "Pt": -0.85, "In": 0.62}, "mean_basin_volumes_Å3": {"Ba": 25.1, "Pt": 23.8, "In": 16.9}}, "ground_state": {"method": "r²SCAN", "program": "our DFT code", "energy_above_hull_meV_per_atom": 6, "magnetic_order": "none"}, "run_times": {"this_property": ["Our DFT code, r²SCAN single point with Bader charges (6 atoms, 972 k-points): 20 s on 4 vCPUs (AMD EPYC)."]}}